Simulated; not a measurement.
{"subject": "Diffusion of one Mo adatom on Cu(111) with Zn in a quarter of its top layer", "series": ["Adatoms on Cu(111) with Zn in a quarter of its top layer, in which the adatom changes", "Mo adatoms on Cu(111), with a solute in a quarter of its top layer, in which the solute changes"], "substrate": "The cell has Cu₆₀Zn₄ and one adatom, in 10.07 × 10.07 Å at 60°, and is 21.7 Å high. It was cut from the fcc crystal (a = 3.561 Å in r²SCAN+rVV10), with close-packed rows along x, and its lowest 32 atoms are held. The added element's arrangement is a chosen model, p(2×2), and wasn't compared with others, such as mixed, clustered or misfitted ones. The clean slab was relaxed in each semilocal method, also from one random shake, which found nothing lower by over 0.02 eV. No other reconstruction was tried, whatever the real face does.", "method": {"r²SCAN+rVV10": "Plane-wave PAW in the DFT code, with a cutoff of 450 eV (the middle of a smooth one), 3 × 3 k-points centred on Γ, Gaussian smearing of 0.15 eV extrapolated to zero, and a dipole correction. Spin is collinear, with a free moment. Each site and saddle is converged to 0.03 eV/Å on DFT's own forces, and each saddle's DFT curvature along its path is negative or nearly zero, unless a doubt says otherwise. Forces had an SCF tolerance of 1e-6 eV an atom, which is looser than the default. Each energy had the default, and the program's search for lower electronic states.", "PBEsol": "Converged in the same way at its own lattice constant (+0.1%), with a cutoff of 420 eV. Its points began at r²SCAN+rVV10's, and it had no search of its own for other sites or paths.", "RPBE": "Converged in the same way at its own lattice constant (+3.2%), with a cutoff of 420 eV. Its points began at r²SCAN+rVV10's, and it had no search of its own for other sites or paths.", "search": "The learned potential PET-MAD-S v1.6.0 and then PET-OMat-S v1.0.0, corrected to this case's 24 r²SCAN+rVV10 points, proposed the structures. From 10 unlike places it found 2 sites and traced 2 paths between sites, and 5 exchanges with one surface atom, of which DFT followed the lowest if it came within about 0.6 eV of the hops. Every energy here is DFT's, but which sites a saddle joins, and the stability of each point in other directions, rest on that corrected potential. An exchange that DFT didn't follow can still end far below the adatom's lowest site.", "left_out": "The energies have no zero-point or thermal part, and no spin–orbit coupling. The cell is neutral, and the surface has no defects but those named."}, "known_errors": ["No measurement on a strained, capped, alloyed or partly covered metal was compared. Against 87 measured barriers on flat faces, mostly of metals, r²SCAN+rVV10's median error is 26% (0.08 eV), more often too high than too low, which misses our mark of 20%. Between cases that share an adatom or a substrate and differ by over 0.1 eV, it has the right order in 169 of 186 pairs, with a mean error of 47% of the mean difference. The measurements have errors too, and those of different laboratories sometimes differ severalfold. On the 67 that all three have, the median errors are 25% in r²SCAN+rVV10, 26% in PBEsol and 19% in RPBE.", "Against 26 measured adsorption energies of metal atoms, nearly all on metals, r²SCAN+rVV10's median error is 26% (0.53 eV; always guessing the measured median gives 15%), and it binds too strongly in 21. That misses our mark of 10%.", "A harder search from other starts, begun on another potential, was made for 24 random cases of this sort. It changed none of 31 barriers by over 0.03 eV, and 2 more had a value in only one of the searches. Rearranged structures are only met by chance, and it met one over 0.1 eV below the usual search's lowest in 1 of those cases. In one its lowest site was 1.6 eV (20%) higher.", "In 15 random cases on flat metals, two more layers with a finer k-mesh and more vacuum changed barriers by a mean of 0.01 eV (2% of their mean size) and at most 0.03 eV, and adsorption energies by a mean of 0.04 eV (1% or less of their mean size) and at most 0.14 eV. In 1 case the larger cell gave no barrier. In one more the two cells' lowest sites were unlike structures, 2.8 eV apart.", "In 11 random cases on flat metals, a wider cell changed barriers by a mean of 0.01 eV (3% of their mean size) and at most 0.07 eV, and adsorption energies by a mean of 0.04 eV (1% of their mean size) and at most 0.11 eV. In one more the two cells' lowest sites were unlike structures, 1.1 eV apart."], "meanings": "An adsorption energy is from the clean slab and the free atom, and is negative where the atom binds. A barrier for hopping is the highest saddle on the lowest route that was found from the adatom's lowest site to a copy of it, less that site's energy. A structure counts as rearranged, and not as a site, if an atom of the slab has left its place, or if the adatom lies over 2 Å below where it would touch the slab from above (by covalent radii).", "energies_eV": {"barrier for hopping, in the easiest direction": {"r²SCAN+rVV10": 0.196, "PBEsol": 0.233, "RPBE": 0.181}, "adsorption energy": {"r²SCAN+rVV10": -2.523, "PBEsol": -2.941, "RPBE": -2.02}}, "agreement_between_methods": ["The barrier for hopping spans 0.052 eV among these 3 methods, or 26% of their mean size.", "The adsorption energy spans 0.921 eV among these 3 methods, or 37% of their mean size.", "They agree on the sign of each energy that more than one of them gives."], "rates_per_second": {"about": "At 25, 100, 250 and 400 °C, for crossing one copy of that saddle from the site that its barrier counts from, by transition-state theory with no tunnelling or recrossing. Every method takes r²SCAN+rVV10's prefactors, which treat the adatom alone, on a held slab, as a quantum harmonic oscillator. The prefactors haven't been checked against measurements, and an error of 0.1 eV in a barrier changes a rate 49-fold at 25 °C and 5.6-fold at 400 °C.", "hopping, in the easiest direction": {"prefactor": "1.3e12, 1.3e12, 1.3e12, 1.3e12 (from vibrations of 1.7, 1.7 and 4.2 THz at the site, and 2.2 and 4.2 THz across the saddle)", "r²SCAN+rVV10": "6.5e8, 3.0e9, 1.7e10, 4.6e10", "PBEsol": "1.5e8, 9.5e8, 7.6e9, 2.4e10", "RPBE": "1.2e9, 4.8e9, 2.4e10, 5.9e10", "fastest_over_slowest": "7.6, 5, 3.2, 2.5"}}, "routes_in_r²SCAN+rVV10": {"barrier for hopping, in the easiest direction": "Routes of this height span the whole plane. On the corrected potential one of them has 2 moves, of 2.9 and 2.9 Å, and advances by (2.5, 4.4) Å."}, "sites_and_saddles_in_r²SCAN+rVV10": {"lowest site": {"place": "an fcc hollow (above no atom of the second layer)", "nearest_neighbours_A": "2 Cu at 2.57, 1 Cu at 2.58", "height_over_the_clean_slab's_outermost_atom_A": 1.92, "most_displaced_atom_of_the_slab": "Zn, by 0.06 Å", "adatom's_Bader_charge_e": 0.4, "adatom's_Hirshfeld_moment_muB": 4.09, "cell's_moment_muB": 3.89, "change_in_the_work_function_eV": -0.84, "atoms_around_the_adatom_A": "Mo 0.00 0.00 0.00; Cu -1.29 -0.74 -2.10; Cu 1.30 -0.74 -2.09; Cu 0.01 1.50 -2.09; Zn 0.01 -2.88 -1.86; Zn -2.49 1.45 -1.87; Zn 2.51 1.45 -1.87"}, "saddle of the hop": {"energy_over_the_lowest_site_eV": 0.196, "place": "0.3 Å from a bridge", "nearest_neighbours_A": "1 Cu at 2.47, 1 Zn at 2.64, 1 Cu at 2.93", "height_over_the_clean_slab's_outermost_atom_A": 1.97, "most_displaced_atom_of_the_slab": "Cu, by 0.16 Å", "adatom's_Bader_charge_e": 0.38, "adatom's_Hirshfeld_moment_muB": 4.19, "cell's_moment_muB": 3.93, "change_in_the_work_function_eV": -0.87, "adatom's_rough_share_of_the_motion_along_the_path": 0.97, "atoms_around_the_adatom_A": "Mo 0.00 0.00 0.00; Cu 0.54 0.85 -2.25; Zn -0.80 -1.46 -2.05; Cu -1.98 0.76 -2.02; Cu 1.71 -1.37 -2.03; Cu -0.76 2.96 -2.09; Cu 3.01 0.77 -2.09; Zn 1.76 2.97 -1.96; Cu -3.30 -1.40 -2.11"}, "other site 1": {"energy_over_the_lowest_site_eV": 0.026, "place": "an hcp hollow (above an atom of the second layer)", "nearest_neighbours_A": "1 Cu at 2.58, 2 Cu at 2.59", "height_over_the_clean_slab's_outermost_atom_A": 1.95, "most_displaced_atom_of_the_slab": "Zn, by 0.06 Å", "adatom's_Bader_charge_e": 0.39, "adatom's_Hirshfeld_moment_muB": 4.15, "cell's_moment_muB": 4.04, "change_in_the_work_function_eV": -0.86, "atoms_around_the_adatom_A": "Mo 0.00 0.00 0.00; Cu -1.27 0.74 -2.12; Cu 0.02 -1.49 -2.11; Cu 1.30 0.73 -2.11; Zn -2.48 -1.45 -1.90; Zn 0.02 2.88 -1.90; Zn 2.52 -1.45 -1.90; Cu 0.02 -0.01 -4.16"}}, "clean_surface": {"work_function_eV": {"r²SCAN+rVV10": 4.82, "PBEsol": 4.79, "RPBE": 4.43}, "top_layer's_d_band_centre_from_the_Fermi_level_eV": {"r²SCAN+rVV10": {"Cu": -2.75, "Zn": -7.2}}}, "free_atom": {"moment_muB": {"r²SCAN+rVV10": 6.0, "PBEsol": 6.0, "RPBE": 6.0}}, "run_times": ["r²SCAN+rVV10 relaxation of a bulk metal in the DFT code (1 atoms): 8 s on 8 vCPUs (AMD EPYC).", "r²SCAN+rVV10 relaxation of a clean slab (64 atoms): 281 s on 16 vCPUs (AMD EPYC).", "search for sites and paths on the learned potential PET-MAD-S v1.6.0 (65 atoms): 254 s on 8 vCPUs (Intel Xeon).", "r²SCAN+rVV10 single points that steer the search in the DFT code, 11 runs (65 atoms): 61 to 321 s each on 16 vCPUs (AMD EPYC, AMD EPYC 9755, Intel Xeon).", "search for sites and paths on the learned potential PET-OMat-S v1.0.0, corrected to the DFT points so far, 3 runs (65 atoms): 82 to 237 s each on 8 vCPUs (AMD EPYC).", "r²SCAN+rVV10 points that settle a minimum, and its search for lower states, in the DFT code, 2 runs (65 atoms): 350 to 413 s each on 16 vCPUs (AMD EPYC, Intel Xeon).", "r²SCAN+rVV10 points that settle a saddle, and its search for lower states, in the DFT code (65 atoms): 275 s on 16 vCPUs (AMD EPYC).", "r²SCAN+rVV10 single point of a clean slab, with the search for lower states, in the DFT code (64 atoms): 391 s on 16 vCPUs (AMD EPYC).", "r²SCAN+rVV10 states of a free atom in the DFT code (1 atoms): 25 s on 8 vCPUs (AMD EPYC).", "r²SCAN+rVV10 single points for the adatom's vibrations in the DFT code, 2 runs (65 atoms): 727 to 858 s each on 16 vCPUs (Intel Xeon, Intel Xeon 6975P-C).", "PBEsol relaxation of a bulk metal in the DFT code (1 atoms): 7 s on 8 vCPUs (AMD EPYC).", "PBEsol relaxation of a clean slab, 2 runs (64 atoms): 31 to 281 s each on 16 vCPUs (AMD EPYC).", "PBEsol single point of a clean slab, with the search for lower states, in the DFT code (64 atoms): 220 s on 16 vCPUs (Intel Xeon).", "PBEsol states of a free atom in the DFT code (1 atoms): 10 s on 8 vCPUs (AMD EPYC).", "PBEsol points that settle a minimum, and its search for lower states, in the DFT code, 2 runs (65 atoms): 226 to 275 s each on 16 vCPUs (AMD EPYC, Intel Xeon).", "PBEsol points that settle a saddle, and its search for lower states, in the DFT code (65 atoms): 369 s on 16 vCPUs (Intel Xeon).", "RPBE relaxation of a bulk metal in the DFT code (1 atoms): 6 s on 8 vCPUs (AMD EPYC).", "RPBE relaxation of a clean slab, 2 runs (64 atoms): 24 to 179 s each on 16 vCPUs (AMD EPYC).", "RPBE single point of a clean slab, with the search for lower states, in the DFT code (64 atoms): 260 s on 16 vCPUs (AMD EPYC).", "RPBE states of a free atom in the DFT code (1 atoms): 9 s on 8 vCPUs (AMD EPYC).", "RPBE points that settle a minimum, and its search for lower states, in the DFT code, 2 runs (65 atoms): 327 to 379 s each on 16 vCPUs (Intel Xeon).", "RPBE points that settle a saddle, and its search for lower states, in the DFT code (65 atoms): 416 s on 16 vCPUs (AMD EPYC)."]}